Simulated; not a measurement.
{"material": "PbFI on HfSe₂", "family": "stacked monolayers of unlike semiconductors", "design": {"first": "HfSe2", "second": "PbFI"}, "what": "The band offsets of one monolayer on another. The barrier for an electron is the second sheet's conduction edge less the first's, and for a hole the first's valence edge less the second's. Where a sheet's two faces are of different elements, the one named last faces the other sheet. A polar sheet's free structure may be given either way up. No sheet's stability was tested. Structures are Cartesian, in Å.", "method": "The programs are VASP 6.6.1 (our patched build r9) and our DFT code, both without spin polarisation. Each free sheet is relaxed in r²SCAN+rVV10 in VASP, within its structure type, after a rough relaxation in PBEsol. Its band edges against the vacuum are from HSE06 in VASP, plus a shift by spin–orbit coupling. Its r²SCAN edges, which are given for comparison, are also VASP's, without the coupling. For HfSe₂, the spin–orbit shift is from r²SCAN in VASP. For PbFI, the spin–orbit shift is the difference between HSE06's bands with and without the coupling, in our DFT code. That sheet's bands are then interpolated onto a finer k-mesh, with the help of r²SCAN's bands with the coupling, also from our DFT code. A slightly strained common cell gives the spacing, the binding and the dipole that joining makes, which is added to the offsets. The stack is relaxed in r²SCAN+rVV10 in VASP, with no dipole correction. Its binding and dipole are from single points in r²SCAN+rVV10 in our DFT code, with a dipole correction and without spin–orbit coupling. The common cell stands for a twisted or incommensurate stack, on which the spacing and binding depend. The sheets' mixing of states and screening of each other are left out, as are excitons, and an alloy is one ordered cell. The check against measurements used only VASP, with spin–orbit shifts from r²SCAN, so the steps in our DFT code are untested against measurement.", "check_against_measurements": {"summary": "No barrier for electrons was scored against a measurement in this family. Five between dichalcogenides of Mo, W or Pt were missed by 0.07 eV on average (Baranowski 2017, Li 2021, Catanzaro 2023, Zhao 2024, Zhang 2025). The one that was found for another sheet, from MoS₂ into BN, is converted from two measurements for holes that disagree (Xing 2020, Huberich 2026), and the calculation is 1.3 eV under their mean. The barrier for holes failed its check, mostly through doubtful measurements that it missed by up to 2.8 eV, as from WSe₂ into SnS₂ (Zribi 2019). It was 0.4 to 0.5 eV too small into BN from three dichalcogenides (Ulstrup 2019, Sushko 2020, Magorrian 2022), and 0.4 too large from MoSe₂ into PbI₂ (Xiao 2020). From WS₂ into GaS it is 0.97 eV, against 0.58 for stoichiometric GaS and 0.92 for a sulphur-poor film (Lu 2021). The least change below is a guess from those misses. No binding energy was checked.", "properties": {"barrier for electrons": {"bar": "unchecked", "least_change_taken_as_resolved": "0.6 eV"}}, "failed": {"barrier for holes": "an error in a change of 1.12 eV, against a bar of 0.35 and 1.07 for predicting no change, mostly through three doubtful measurements among nine"}}, "caution": "Some of these results are doubtful; see the notes after them.", "first": {"name": "HfSe2", "formula": "HfSe2", "structure_type": "octahedra, like CdI₂", "edges_against_the_facing_vacuum_eV": {"r2SCAN": {"valence": -5.887, "conduction": -4.928}, "HSE06": {"valence": -6.115, "conduction": -4.794}, "HSE06_with_spin_orbit_shift": {"valence": -5.924, "conduction": -4.792}}, "edges_in_this_cell's_zone": ["Γ", "M"], "gap_eV": 1.132, "least_direct_gap_eV": 2.052, "vacuum_rise_from_far_to_facing_side_eV": -0.0, "before_relaxing": {"symbols": ["Se", "Hf", "Se"], "cell": [[3.861, 0.0, 0.0], [-1.9305, 3.343724, 0.0], [0.0, 0.0, 17.046895]], "positions": [[-0.0, 2.229149, 7.0], [0.0, 0.0, 8.523448], [1.9305, 1.114575, 10.046895]]}, "relaxed": {"symbols": ["Se", "Hf", "Se"], "cell": [[3.752469, 0.0, 0.0], [-1.876235, 3.249734, 0.0], [0.0, 0.0, 17.114778]], "positions": [[-0.0, 2.166489, 7.0], [-0.0, 0.0, 8.557389], [1.876235, 1.083245, 10.114778]]}}, "second": {"name": "PbFI", "formula": "PbIF", "structure_type": "square, like PbFCl", "edges_against_the_facing_vacuum_eV": {"r2SCAN": {"valence": -6.856, "conduction": -4.096}, "HSE06": {"valence": -7.173, "conduction": -3.957}, "HSE06_with_spin_orbit_shift": {"valence": -6.851, "conduction": -4.159}}, "edges_in_this_cell's_zone": ["0.31 Å⁻¹ from Γ", "Γ"], "gap_eV": 2.692, "least_direct_gap_eV": 3.078, "vacuum_rise_from_far_to_facing_side_eV": 0.0, "before_relaxing": {"symbols": ["I", "Pb", "F", "F", "Pb", "I"], "cell": [[3.944, 0.0, 0.0], [0.0, 3.944, 0.0], [0.0, 0.0, 20.2392]], "positions": [[0.0, 1.972, 7.0], [1.972, 0.0, 8.89], [0.0, 0.0, 10.1196], [1.972, 1.972, 10.1196], [0.0, 1.972, 11.3492], [1.972, 0.0, 13.2392]]}, "relaxed": {"symbols": ["I", "Pb", "F", "F", "Pb", "I"], "cell": [[4.173174, 0.0, 0.0], [0.0, 4.173174, 0.0], [0.0, 0.0, 20.123695]], "positions": [[0.0, 2.086587, 7.0], [2.086587, 0.0, 8.608933], [0.0, 0.0, 10.061847], [2.086587, 2.086587, 10.061847], [0.0, 2.086587, 11.514761], [2.086587, 0.0, 13.123695]]}}, "alignment": "type I, with both carriers lowest in HfSe₂", "barriers_from_first_into_second_eV": {"electron": 0.554, "hole": 1.006}, "stack": {"principal_strains": [[0.0035, -0.0124], [0.0129, -0.0035]], "spacing_A": 3.613, "rigid_binding_meV_per_A2": 11.43, "rise_of_second_sheet_by_the_dipole_eV": -0.079, "before_relaxing": {"symbols": ["Se", "Hf", "Se", "Se", "Hf", "Se", "Se", "Hf", "Se", "Se", "Hf", "Se", "Se", "Hf", "Se", "Se", "Hf", "Se", "Se", "Hf", "Se", "Se", "Hf", "Se", "Se", "Hf", "Se", "Se", "Hf", "Se", "Se", "Hf", "Se", "Se", "Hf", "Se", "Se", "Hf", "Se", "Se", "Hf", "Se", "Se", "Hf", "Se", "Se", "Hf", "Se", "I", "Pb", "F", "F", "Pb", "I", "I", "Pb", "F", "F", "Pb", "I", "I", "Pb", "F", "F", "Pb", "I", "I", "Pb", "F", "F", "Pb", "I", "I", "Pb", "F", "F", "Pb", "I", "I", "Pb", "F", "F", "Pb", "I", "I", "Pb", "F", "F", "Pb", "I", "I", "Pb", "F", "F", "Pb", "I", "I", "Pb", "F", "F", "Pb", "I", "I", "Pb", "F", "F", "Pb", "I", "I", "Pb", "F", "F", "Pb", "I"], "cell": [[13.364265, 0.0, 0.0], [4.061959, 14.468886, 0.0], [0.0, 0.0, 26.712473]], "positions": [[14.352605, 11.454535, 7.0], [13.831285, 13.564581, 8.557389], [12.294475, 12.057405, 10.114778], [10.757666, 10.55023, 7.0], [10.236347, 12.660275, 8.557389], [8.699537, 11.153099, 10.114778], [13.337115, 7.837314, 7.0], [12.815796, 9.947359, 8.557389], [11.278986, 8.440183, 10.114778], [7.162727, 9.645924, 7.0], [6.641408, 11.75597, 8.557389], [5.104598, 10.248794, 10.114778], [9.742176, 6.933008, 7.0], [9.220857, 9.043054, 8.557389], [7.684047, 7.535878, 10.114778], [12.321625, 4.220092, 7.0], [11.800306, 6.330138, 8.557389], [10.263496, 4.822962, 10.114778], [3.567789, 8.741619, 7.0], [3.04647, 10.851665, 8.557389], [14.873924, 9.344488, 10.114778], [6.147238, 6.028703, 7.0], [5.625918, 8.138748, 8.557389], [4.089108, 6.631572, 10.114778], [8.726686, 3.315787, 7.0], [8.205367, 5.425832, 8.557389], [6.668557, 3.918656, 10.114778], [11.306135, 0.60287, 7.0], [10.784816, 2.712916, 8.557389], [9.248006, 1.20574, 10.114778], [2.552299, 5.124397, 7.0], [2.03098, 7.234443, 8.557389], [13.858434, 5.727267, 10.114778], [5.131748, 2.411481, 7.0], [4.610428, 4.521527, 8.557389], [3.073618, 3.014351, 10.114778], [11.773156, 14.167451, 7.0], [7.189877, 1.808611, 8.557389], [5.653067, 0.301435, 10.114778], [1.536809, 1.507176, 7.0], [1.01549, 3.617222, 8.557389], [12.842944, 2.110045, 10.114778], [8.178217, 13.263146, 7.0], [3.594939, 0.904305, 8.557389], [6.120088, 13.866015, 10.114778], [4.583279, 12.35884, 7.0], [0.0, 0.0, 8.557389], [15.889414, 12.96171, 10.114778], [14.383185, 11.350503, 19.712473], [11.715121, 12.665856, 18.10354], [13.722156, 13.323533, 16.650626], [12.376151, 10.692826, 16.650626], [14.383185, 11.350503, 15.197712], [11.715121, 12.665856, 13.588778], [2.34098, 7.404443, 19.712473], [13.03718, 8.719796, 18.10354], [15.044215, 9.377473, 16.650626], [13.69821, 6.746766, 16.650626], [2.34098, 7.404443, 15.197712], [13.03718, 8.719796, 13.588778], [10.369117, 10.03515, 19.712473], [7.701053, 11.350503, 18.10354], [9.708087, 12.00818, 16.650626], [8.362082, 9.377473, 16.650626], [10.369117, 10.03515, 15.197712], [7.701053, 11.350503, 13.588778], [11.691176, 6.08909, 19.712473], [9.023112, 7.404443, 18.10354], [11.030146, 8.06212, 16.650626], [9.684142, 5.431413, 16.650626], [11.691176, 6.08909, 15.197712], [9.023112, 7.404443, 13.588778], [13.013235, 2.14303, 19.712473], [10.345171, 3.458383, 18.10354], [12.352205, 4.11606, 16.650626], [11.006201, 1.485353, 16.650626], [13.013235, 2.14303, 15.197712], [10.345171, 3.458383, 13.588778], [6.355048, 8.719796, 19.712473], [3.686984, 10.03515, 18.10354], [5.694019, 10.692826, 16.650626], [4.348014, 8.06212, 16.650626], [6.355048, 8.719796, 15.197712], [3.686984, 10.03515, 13.588778], [7.677107, 4.773736, 19.712473], [5.009044, 6.08909, 18.10354], [7.016078, 6.746766, 16.650626], [5.670073, 4.11606, 16.650626], [7.677107, 4.773736, 15.197712], [5.009044, 6.08909, 13.588778], [8.999167, 0.827677, 19.712473], [6.331103, 2.14303, 18.10354], [8.338137, 2.800707, 16.650626], [6.992132, 0.17, 16.650626], [8.999167, 0.827677, 15.197712], [6.331103, 2.14303, 13.588778], [3.663039, 3.458383, 19.712473], [14.35924, 4.773736, 18.10354], [3.002009, 5.431413, 16.650626], [1.656005, 2.800707, 16.650626], [3.663039, 3.458383, 15.197712], [14.35924, 4.773736, 13.588778], [9.047058, 13.981209, 19.712473], [2.317034, 0.827677, 18.10354], [4.324068, 1.485353, 16.650626], [7.040023, 13.323533, 16.650626], [9.047058, 13.981209, 15.197712], [2.317034, 0.827677, 13.588778], [5.032989, 12.665856, 19.712473], [15.72919, 13.981209, 18.10354], [0.31, 0.17, 16.650626], [16.390219, 12.00818, 16.650626], [5.032989, 12.665856, 15.197712], [15.72919, 13.981209, 13.588778]]}, "relaxed": {"symbols": ["Se", "Hf", "Se", "Se", "Hf", "Se", "Se", "Hf", "Se", "Se", "Hf", "Se", "Se", "Hf", "Se", "Se", "Hf", "Se", "Se", "Hf", "Se", "Se", "Hf", "Se", "Se", "Hf", "Se", "Se", "Hf", "Se", "Se", "Hf", "Se", "Se", "Hf", "Se", "Se", "Hf", "Se", "Se", "Hf", "Se", "Se", "Hf", "Se", "Se", "Hf", "Se", "I", "Pb", "F", "F", "Pb", "I", "I", "Pb", "F", "F", "Pb", "I", "I", "Pb", "F", "F", "Pb", "I", "I", "Pb", "F", "F", "Pb", "I", "I", "Pb", "F", "F", "Pb", "I", "I", "Pb", "F", "F", "Pb", "I", "I", "Pb", "F", "F", "Pb", "I", "I", "Pb", "F", "F", "Pb", "I", "I", "Pb", "F", "F", "Pb", "I", "I", "Pb", "F", "F", "Pb", "I", "I", "Pb", "F", "F", "Pb", "I"], "cell": [[13.364265, 0.0, 0.0], [4.061959, 14.468886, 0.0], [0.0, 0.0, 26.84255]], "positions": [[14.349571, 11.460651, 7.002426], [13.832459, 13.563601, 8.569422], [12.304769, 12.043835, 10.119132], [10.753662, 10.554501, 7.001772], [10.237479, 12.658929, 8.565647], [8.71117, 11.144036, 10.123337], [13.330929, 7.846653, 7.000453], [12.817144, 9.943398, 8.566157], [11.278718, 8.434993, 10.137931], [7.157881, 9.652725, 7.001238], [6.642432, 11.753531, 8.564826], [5.115219, 10.243716, 10.131806], [9.73562, 6.940225, 7.002084], [9.221271, 9.041415, 8.566253], [7.680778, 7.531171, 10.131829], [12.31645, 4.223302, 7.011596], [11.797819, 6.33412, 8.567871], [10.266354, 4.824136, 10.132233], [3.561797, 8.749475, 7.0], [3.047657, 10.84769, 8.565109], [14.879975, 9.338709, 10.138371], [6.141745, 6.034613, 7.00573], [5.624751, 8.140296, 8.566062], [4.085845, 6.63054, 10.125519], [8.721806, 3.319457, 7.013077], [8.204262, 5.428428, 8.571425], [6.673619, 3.915992, 10.141769], [11.302448, 0.613875, 7.01007], [10.785779, 2.712687, 8.579486], [9.251369, 1.196166, 10.150352], [2.54712, 5.1277, 7.008474], [2.028631, 7.238152, 8.565652], [13.858038, 5.728283, 10.125182], [5.126894, 2.41754, 7.013856], [4.610705, 4.522602, 8.575007], [3.077928, 3.009376, 10.148669], [11.76922, 14.178795, 7.007408], [7.190446, 1.807901, 8.5797], [5.656596, 0.288916, 10.144919], [1.53251, 1.514645, 7.012146], [1.016424, 3.617507, 8.577097], [12.847785, 2.102131, 10.152395], [8.174886, 13.274682, 7.005539], [3.59546, 0.90292, 8.57879], [6.123594, 13.851285, 10.135672], [4.580074, 12.366615, 7.003597], [0.000759, -0.001421, 8.574639], [15.89484, 12.945869, 10.124935], [14.382076, 11.349804, 19.842303], [11.715217, 12.667348, 18.238401], [13.72146, 13.324267, 16.796475], [12.376901, 10.692156, 16.786841], [14.385105, 11.34906, 15.347147], [11.702051, 12.67667, 13.762949], [2.34186, 7.404239, 19.841815], [13.03758, 8.71941, 18.24022], [15.042999, 9.377099, 16.794317], [13.698338, 6.745928, 16.786682], [2.339767, 7.404643, 15.346375], [13.040728, 8.718177, 13.737082], [10.368871, 10.035275, 19.841957], [7.701581, 11.351157, 18.239032], [9.707491, 12.003707, 16.796867], [8.361741, 9.377023, 16.786043], [10.369993, 10.033483, 15.347984], [7.682168, 11.352899, 13.756236], [11.691322, 6.089989, 19.842025], [9.02314, 7.402727, 18.239658], [11.029139, 8.065858, 16.794568], [9.688387, 5.432372, 16.788382], [11.689511, 6.088707, 15.345387], [9.039394, 7.40137, 13.744117], [13.013507, 2.142734, 19.841889], [10.34539, 3.458144, 18.238062], [12.356175, 4.11715, 16.796719], [11.004513, 1.486009, 16.789926], [13.012973, 2.142953, 15.34425], [10.346555, 3.448186, 13.746376], [6.355584, 8.720125, 19.841847], [3.687488, 10.035658, 18.240228], [5.693758, 10.692841, 16.795753], [4.346656, 8.065959, 16.785803], [6.355207, 8.719653, 15.347732], [3.675509, 10.033218, 13.742903], [7.678067, 4.774267, 19.84255], [5.009566, 6.087914, 18.238277], [7.016864, 6.746012, 16.794908], [5.677291, 4.116209, 16.789408], [7.674802, 4.770755, 15.34406], [5.026839, 6.082318, 13.75398], [8.999154, 0.827974, 19.84204], [6.33136, 2.143256, 18.238482], [8.339058, 2.800255, 16.79685], [6.985361, 0.171287, 16.788968], [9.000651, 0.83113, 15.344629], [6.330572, 2.141523, 13.738998], [3.662959, 3.458817, 19.842096], [14.359671, 4.772492, 18.237903], [3.004615, 5.432365, 16.795607], [1.658455, 2.799695, 16.789874], [3.660899, 3.455628, 15.344079], [14.369342, 4.762348, 13.754912], [9.046764, 13.981356, 19.842343], [2.317044, 0.828318, 18.238575], [4.32312, 1.485448, 16.796348], [7.036923, 13.324421, 16.787646], [9.049314, 13.98485, 15.345515], [2.317256, 0.837395, 13.743335], [5.032784, 12.665782, 19.842131], [15.728458, 13.981926, 18.238201], [0.307208, 0.170398, 16.796342], [16.388615, 12.003051, 16.787388], [5.035943, 12.667718, 15.346246], [15.725112, 13.995905, 13.755039]]}}, "notes_on_the_results": {"warnings": ["One barrier is too near zero for this method to settle the type of alignment."]}, "run_times": ["HSE06 bands of a free sheet in our DFT code, on 12×12 k-points (6 atoms): 50 s on 16 vCPUs (AMD EPYC).", "HSE06 bands of a free sheet with spin–orbit coupling in our DFT code, on 12×12 k-points (6 atoms): 5,433 s on 16 vCPUs (Intel Xeon).", "r²SCAN bands of a free sheet with spin–orbit coupling in our DFT code, on 24×24 k-points (6 atoms): 59 s on 16 vCPUs (Intel Xeon).", "single point in r²SCAN+rVV10, in our DFT code, 3 runs (48 to 114 atoms): 44 to 101 s each on 16 vCPUs (AMD EPYC)."]}